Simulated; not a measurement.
{"material": "GaN with Zn on 6.25% of the cation sites and W on 2.08% of the cation sites, stress-free", "series": ["GaN with 3n Zn on cation sites and n W on cation sites, in a cell of 48 formula units, stress-free: the number n changes"], "method": "Plane-wave PAW DFT in our DFT code, with static nuclei, in a neutral periodic cell of 48 formula units, Ga44Zn3WN48. Structures were searched with the learned potential PET-MAD, which also proposed the steps, and relaxed on r²SCAN+rVV10's forces at the k-point (¼, ¼, ¼). Values in r²SCAN, PBEsol and LDA are each relaxed again in that functional, on its own lattice, and HSE06's are single points on the r²SCAN+rVV10 structures. Energies, gaps and charges are taken on four k-points that include Γ, after a search for lower electronic states, which also tries spin in the main method, and in the others if the gap is narrow. A gap is between the last filled and the first empty level there, a defect's included. The smooth cutoff is centred at 570 eV, or 510 eV in HSE06. The cell's size and c/a are free, and it keeps its hexagonal shape. The cations are in one fixed quasi-random arrangement. Coordinations are Hoppe's effective ones, with their weighted bond lengths. The dopants' and vacancies' sites aren't searched again in the reversed state, so it can differ in energy. Uniform reversal is a climbing elastic band on which the columns of atoms along c are held in step. The atoms are otherwise free. A barrier is its top over the starting state. That top wasn't tested for a second unstable direction, so a lower way may lie beside it. The polarisation is half the charge that a reversal moves along c, by Berry phases. Those phases, and the images' and the reversed state's energies, are at (¼, ¼, ¼). The steepest slope is the field along c at which the band's own path would run downhill throughout. Nothing is relaxed in a field, so it only estimates the intrinsic coercive field. Real films switch by nuclei and moving walls, at lower fields. The free path holds no atoms, and its barrier depends on the cell's size. It was searched with PET-MAD, on which its way between the saddles rests. The other methods have only the saddle that is highest in the main one.", "known_errors": ["The checks against measurements give mean differences, for r²SCAN+rVV10 unless another method is named. Our marks were set beforehand. A value's is in brackets, and changes between compositions or stresses have to be within 50% of their size, with 80% going the right way.", "The polarisation, against the remanent one of AlScN, AlBN, AlYN, AlGdN, GaScN and ZnMgO films: 7% off on 15 values (mark 10%); the changes are 37% off; 6 of 6 go the right way. This met our marks.", "The steepest slope of a uniform reversal's energy against its polarisation, in stress-free cells, against alloy films' coercive fields: 4.0 times as large on 9 values (mark 50%). This missed our marks. In clamped AlScN it's 6 times. Films switch by nuclei and moving walls.", "That slope's relative changes, against those of coercive fields: the changes are 39% off; 12 of 14 go the right way. This met our marks.", "Barriers have no measured values. Other dopants weren't checked, nor the effects of vacancies.", "VASP's r²SCAN+rVV10 differs by 1% on 6 barriers (of 228 meV per formula unit on average).", "In undoped crystals, on 24 barriers (of 409 meV per formula unit on average), the differences from the RPA are 3% for r²SCAN+rVV10, 4% for r²SCAN, 8% for PBEsol, 4% for LDA and 2% for HSE06.", "The free path is searched twice, the second time harder, and the lower sound one is kept. ", "Our DFT code warns that the Berry phases' mesh is coarse, but 2×2×4 k-points changed 7 polarisations by 0.2% at most.", "Another quasi-random arrangement of the dopants changed 12 uniform barriers by 4% on average, and 19 meV per formula unit at most."], "starting_state": {"r²SCAN+rVV10": {"a_A": 3.189, "c_A": 5.184, "c_over_a": 1.626, "mean_u": 0.3776, "least_and_most_buckling_of_a_column_A": [0.53, 0.67], "volume_per_cation_site_A3": 22.83, "by_element": {"Ga": {"coordination": 4.0, "bond_A": 1.943, "bader_charge_e": 1.67}, "Zn": {"coordination": 3.9, "bond_A": 2.013, "bader_charge_e": 1.12}, "W": {"coordination": 4.0, "bond_A": 1.875, "bader_charge_e": 2.49}, "N": {"coordination": 3.9, "bond_A": 1.946, "bader_charge_e": -1.65}}}, "gap_eV": {"r²SCAN+rVV10": 1.61, "HSE06": 2.43}}, "uniform_reversal": {"by the layered hexagonal structure": {"motion": "Each buckled layer flattens, and buckles the other way.", "barrier_meV_per_formula_unit": {"r²SCAN+rVV10": 429.9, "r²SCAN": 435.9, "PBEsol": 408.6, "LDA": 424.4, "HSE06": 431.0}, "polarisation_uC_per_cm2": {"r²SCAN+rVV10": 133.1, "r²SCAN": 132.5, "PBEsol": 132.8, "LDA": 135.6}, "steepest_slope_as_a_field_there_and_back_MV_per_cm": {"r²SCAN+rVV10": [35.9, 36.6], "r²SCAN": [34.7, 35.2], "PBEsol": [34.1, 35.2], "LDA": [35.5, 36.6]}, "reversed_state's_energy_meV_per_formula_unit": {"r²SCAN+rVV10": -3.4, "r²SCAN": -3.3, "PBEsol": -3.1, "LDA": -3.2}, "r²SCAN+rVV10": {"anions'_mean_travel_against_the_cations_A": 1.273, "effective_charge_of_an_anion_over_that_travel_e": -2.98, "images": {"charge_switched_uC_per_cm2": [0.0, 6.8, 18.2, 36.9, 63.3, 96.3, 134.0, 168.6, 200.4, 227.3, 247.2, 259.3, 266.3], "energy_meV_per_formula_unit": [0.0, 22.5, 80.6, 169.1, 280.9, 385.7, 430.3, 392.0, 294.3, 179.1, 82.9, 20.3, -3.4], "largest_force_left_eV_per_A": 0.07}}, "top": {"r²SCAN+rVV10": {"a_A": 3.308, "c_A": 4.718, "c_over_a": 1.426, "mean_u": 0.5008, "least_and_most_buckling_of_a_column_A": [-0.02, 0.0], "volume_per_cation_site_A3": 22.35, "by_element": {"Ga": {"coordination": 3.5, "bond_A": 1.938, "bader_charge_e": 1.7}, "Zn": {"coordination": 3.3, "bond_A": 1.988, "bader_charge_e": 1.14}, "W": {"coordination": 3.9, "bond_A": 1.902, "bader_charge_e": 2.53}, "N": {"coordination": 3.5, "bond_A": 1.94, "bader_charge_e": -1.69}}}, "gap_eV": {"r²SCAN+rVV10": 1.7, "HSE06": 2.46}}}}, "lowest_free_path_found": {"search": "PET-MAD relaxed 10 paths, towards 1 reversed state. The one that was kept, by its r²SCAN+rVV10 top, began as the route by the layered hexagonal structure, taken by single columns. It has 18 high summits in PET-MAD, of which r²SCAN+rVV10 refined 1.", "barrier_meV_per_formula_unit": {"r²SCAN+rVV10": 110.1, "r²SCAN": 103.9, "PBEsol": 103.3, "LDA": 110.9, "HSE06": 100.1}, "r²SCAN+rVV10": {"barrier_eV_per_cell": 5.28, "barrier_over_the_lowest_uniform_one": 0.26, "columns_at_the_top": {"under a fifth of the way": 8, "on their way": 1, "over four fifths of the way": 15}}, "top": {"r²SCAN+rVV10": {"a_A": 3.202, "c_A": 5.267, "c_over_a": 1.645, "mean_u": 0.5366, "least_and_most_buckling_of_a_column_A": [-0.7, 0.69], "volume_per_cation_site_A3": 23.38, "by_element": {"Ga": {"coordination": 3.9, "bond_A": 1.939, "bader_charge_e": 1.67}, "Zn": {"coordination": 3.9, "bond_A": 2.022, "bader_charge_e": 1.11}, "W": {"coordination": 4.0, "bond_A": 1.874, "bader_charge_e": 2.49}, "N": {"coordination": 3.9, "bond_A": 1.943, "bader_charge_e": -1.65}}}, "gap_eV": {"r²SCAN+rVV10": 1.8, "HSE06": 2.59}}}, "changes": {"from": "GaN, stress-free", "the barrier to uniform reversal by the layered hexagonal structure, in meV per formula unit": {"r²SCAN+rVV10": -60.3, "r²SCAN": -59.5, "PBEsol": -59.5, "LDA": -62.6, "HSE06": -58.7, "methods_agree_on_the_sign": "yes"}, "the barrier on the lowest free path found, in meV per formula unit": {"r²SCAN+rVV10": -16.1, "r²SCAN": -16.1, "PBEsol": -15.2, "LDA": -15.7, "HSE06": -16.3, "methods_agree_on_the_sign": "yes"}, "the polarisation that reverses by the layered hexagonal structure, in μC/cm²": {"r²SCAN+rVV10": -1.1, "r²SCAN": -1.0, "PBEsol": -0.9, "LDA": -1.0, "methods_agree_on_the_sign": "yes"}}, "r²SCAN+rVV10_structure_at_the_top_by_the_layered_hexagonal_structure": {"cell_A": [[9.923, 0.0, 0.0], [0.0, 11.458, 0.0], [0.0, 0.0, 9.436]], "fractional_positions": {"Ga": "0.0017 0.9986 0.9703; 0.1685 0.2512 0.9646; 0.0013 0.1659 0.2175; 0.1646 0.4156 0.2274; 0.9983 0.9993 0.4684; 0.1645 0.2500 0.4737; 0.0001 0.1651 0.7212; 0.1641 0.4165 0.7107; 0.0016 0.5010 0.9663; 0.1681 0.7504 0.9681; 0.0012 0.6671 0.2177; 0.1676 0.9166 0.2256; 0.9976 0.5013 0.4723; 0.1645 0.7505 0.4700; 0.9988 0.6694 0.7209; 0.1671 0.9171 0.7128; 0.3337 0.9990 0.9689; 0.4982 0.2493 0.9850; 0.3284 0.1636 0.2267; 0.4971 0.4159 0.2262; 0.5013 0.2473 0.4536; 0.3302 0.1627 0.7122; 0.3319 0.5015 0.9806; 0.4995 0.7497 0.9730; 0.3328 0.6693 0.2284; 0.4976 0.9177 0.2259; 0.5030 0.7499 0.4654; 0.3339 0.6714 0.7094; 0.4987 0.9165 0.7127; 0.6647 0.9977 0.9696; 0.8336 0.2497 0.9669; 0.6700 0.1645 0.2178; 0.8370 0.4133 0.2170; 0.6681 0.9986 0.4692; 0.8334 0.2499 0.4723; 0.6693 0.1636 0.7217; 0.8355 0.4162 0.7223; 0.6663 0.5020 0.9915; 0.8327 0.7496 0.9765; 0.8346 0.9177 0.2175; 0.6704 0.5027 0.4467; 0.8327 0.7497 0.4623; 0.6675 0.6717 0.7209; 0.8341 0.9163 0.7213", "Zn": "0.3334 0.9985 0.4695; 0.3309 0.5015 0.4523; 0.6661 0.6711 0.2184", "W": "0.5012 0.4163 0.7119", "N": "0.0010 0.0010 0.2181; 0.1667 0.2510 0.2203; 0.9983 0.1662 0.4696; 0.1613 0.4160 0.4769; 0.9998 0.0002 0.7211; 0.1660 0.2498 0.7188; 0.0009 0.1674 0.9697; 0.1678 0.4175 0.9612; 0.0000 0.4988 0.2174; 0.1674 0.7493 0.2203; 0.9985 0.6657 0.4672; 0.1614 0.9156 0.4692; 0.9990 0.5022 0.7218; 0.1655 0.7499 0.7185; 0.0005 0.6667 0.9718; 0.1659 0.9153 0.9696; 0.3322 0.0014 0.2050; 0.4992 0.2500 0.2215; 0.3342 0.1720 0.4752; 0.5073 0.4145 0.4868; 0.3336 0.9991 0.7339; 0.5005 0.2532 0.7196; 0.3347 0.1691 0.9640; 0.5011 0.4162 0.9519; 0.3338 0.4989 0.2124; 0.4954 0.7514 0.2199; 0.3336 0.6705 0.4754; 0.5053 0.9154 0.4670; 0.3393 0.4981 0.7242; 0.4996 0.7515 0.7194; 0.3333 0.6653 0.9623; 0.5010 0.9151 0.9719; 0.6668 0.0007 0.2187; 0.8340 0.2488 0.2181; 0.6667 0.1666 0.4739; 0.8317 0.4168 0.4744; 0.6665 0.9994 0.7209; 0.8335 0.2500 0.7216; 0.6646 0.1674 0.9661; 0.8316 0.4178 0.9654; 0.6651 0.4934 0.2198; 0.8374 0.7519 0.2184; 0.6683 0.6636 0.4875; 0.8331 0.9162 0.4686; 0.6623 0.4965 0.7207; 0.8352 0.7517 0.7210; 0.6666 0.6641 0.9525; 0.8330 0.9172 0.9707"}}, "run_times": ["one route's r²SCAN+rVV10 relaxations and elastic bands in our DFT code, with starts and steps from PET-MAD (96 atoms): 825 s on 8 vCPUs (AMD EPYC 9755).", "a search for paths with PET-MAD, and its r²SCAN+rVV10 saddles in our DFT code, 2 runs (96 atoms): 3,256 to 5,985 s each on 16 vCPUs (AMD EPYC 9755, Intel Xeon 6975P-C).", "r²SCAN+rVV10 single points in our DFT code, with a search for lower electronic states and Bader charges (96 atoms): 832 s on 8 vCPUs (AMD EPYC 9755).", "the phases, bands and saddle relaxed again in r²SCAN, in our DFT code, with steps from PET-MAD (96 atoms): 852 s on 8 vCPUs (AMD EPYC 9755).", "r²SCAN single points in our DFT code, with a search for lower electronic states (96 atoms): 458 s on 8 vCPUs (AMD EPYC 9755).", "the phases, bands and saddle relaxed again in PBEsol, in our DFT code, with steps from PET-MAD (96 atoms): 542 s on 8 vCPUs (AMD EPYC 9755).", "PBEsol single points in our DFT code, with a search for lower electronic states (96 atoms): 178 s on 8 vCPUs (AMD EPYC 9755).", "the phases, bands and saddle relaxed again in LDA, in our DFT code, with steps from PET-MAD (96 atoms): 589 s on 8 vCPUs (AMD EPYC 9755).", "LDA single points in our DFT code, with a search for lower electronic states (96 atoms): 186 s on 8 vCPUs (AMD EPYC 9755).", "HSE06 single points in our DFT code, with a search for lower electronic states (96 atoms): 64 s on one H100.", "r²SCAN+rVV10 single points in our DFT code, with a search for lower electronic states and Berry phases (96 atoms): 641 s on 8 vCPUs (AMD EPYC 9755).", "r²SCAN single points in our DFT code, with a search for lower electronic states and Berry phases (96 atoms): 478 s on 8 vCPUs (AMD EPYC 9755).", "PBEsol single points in our DFT code, with a search for lower electronic states and Berry phases (96 atoms): 159 s on 8 vCPUs (AMD EPYC 9755).", "LDA single points in our DFT code, with a search for lower electronic states and Berry phases (96 atoms): 172 s on 8 vCPUs (AMD EPYC 9755)."]}